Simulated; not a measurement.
{"series": "C on In in InSb", "what_changes": "the dopant's concentration, and with it the shape of its ordered array", "about": "These values are gathered from the members' own records, and the series may have further members that aren't given here. A pair of members is compared in the methods that have both. The methods disagree on it if two put it in opposite orders, each by more than any stated margin, and it's otherwise too close to tell if one is within that margin. Signs are counted likewise. A percentage is null where the mean size is within the margin. Agreement between methods doesn't show that they're right.", "quantities": [{"quantity": "the lattice's mean linear strain over the dopants' density, in Å³", "methods_and_checks": ["r²SCAN in VASP 6.6.1 (our patched build): the stress of an ordered supercell, relaxed at the undoped lattice, over the host's stiffness. Against measured lattices, for 17 dopants in Si, Ge, diamond, GaAs, GaSb and two oxides, the median error in the strain over the dopants' density was 0.25 Å³, or 9%, with every sign right, which passed our check. In those oxides, Nb's in SrTiO₃ was 1% too large, and Sn's in In₂O₃ 37% too small. It has no layered host."], "members": [{"member": "1.56% of the In sites (2.3×10²⁰ cm⁻³)", "note": "In r²SCAN, TASK and LAK a band edge isn't well defined.", "r²SCAN": -12.89}, {"member": "3.12% of the In sites (4.5×10²⁰ cm⁻³)", "note": "In r²SCAN, TASK and LAK its carriers are neither clearly free nor clearly bound. In r²SCAN, TASK and LAK a band edge isn't well defined.", "r²SCAN": -12.89}, {"member": "6.25% of the In sites (9.0×10²⁰ cm⁻³)", "note": "In HSE06, r²SCAN, TASK and LAK its carriers are neither clearly free nor clearly bound. In HSE06, r²SCAN, TASK and LAK a band edge isn't well defined.", "r²SCAN": -12.98}]}]}